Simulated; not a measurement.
{"step": "Si3H8* → SiH3SiHSiH3* + H*", "covered_by": "(Cp)*, 7 in the cell, or 3.9 a nm²", "abbreviations": {"Cp": "cyclopentadienyl, C5H5"}, "face": "C54-TiSi₂(111)", "about": "Part of a network of reactions for the thermal atomic layer deposition of TiSi2 on itself. The slab was cut from the crystal at rev-vdW-DF2's lattice (a = 4.805, b = 8.267, c = 8.541 Å), and is 6.9 Å thick, with its lowest 42% of atoms held and Si outermost. In rev-vdW-DF2 it had the lowest surface energy of 26 endings of 9 low-index faces that aren't polar, each in its smallest cell, at chemical potentials midway between those of the film's equilibria with its two neighbouring solids. In rev-vdW-DF2's tests of this slab with Cl, CO and an adatom, a finer k-mesh than the energies' moved an energy of adsorption by up to 0.01 eV (1.1%), a wider cell (where the site was the same) by 0.006 eV (0.5%), and more held layers by 0.04 eV (3.5%), where the percentages are of those energies' mean size. The film is taken to be this form of the crystal, though it may grow in another, or be amorphous.", "method": "Plane-wave PAW DFT in our DFT code. rev-vdW-DF2 made the structures and vibrations, from starts that learned potentials proposed, and r²SCAN+rVV10, optB88-vdW and RPBE are single points on those structures. optB88-vdW is close kin to rev-vdW-DF2, so their agreement shows little. RPBE has no dispersion, so it binds large fragments too weakly, to the slab and to each other. A star marks what is adsorbed. Energies are electronic, with no zero-point energy unless they say so. PET-MAD ran with D3 dispersion. The slab is Ti32Si64, with its lowest 40 atoms held, in a cell of 1.82 nm² by 27.5 Å, with a dipole correction. Its k-mesh is 2×2 shifted for structures and 2×2 shifted for energies, which are extrapolated from a Gaussian smearing of 0.2 eV. Each energy had a search for lower electronic states. rev-vdW-DF2's also tested for a magnet, and the other methods have spin only where it found one. In a bond or a structure the slab's atoms are marked (s) and the layer's (l), and z is from the slab's highest atom under the layer alone. Atoms count as bonded within 1.22 times the sum of their covalent radii plus 0.1 Å, and hollows of different stacking aren't told apart. Wavenumbers are with the slab held still, so by the reduced mass the stretch of a bond to one of its atoms is too low, by up to about half where that atom is much the lighter. The layer is held still too, so the stretch of a heavy atom's bond to one of its light atoms can be several times too low. The layer's copies are spectators, and whatever the equation names is added to them. Every structure has that same count, which stay whole on the slab but are arranged anew, and its energy is taken against the layer alone, as its own search arranged it, which needn't be the lowest way. What is added can squeeze the spectators into the rest of a small cell, which can cost more than on a wide face at this coverage. Only a metal atom that is added, bare or in a complex, may bond to spectators, and not if one of its ligands is their like. Any other bond to one counts as another species, and so as another step. Whether such a layer would form, or last at a process's temperature, isn't tested here. Each reactant and product is at its lowest found, in a cell of its own with the whole layer. But Si3H8* was sought by landing the free molecule, so a lower form may lie behind a barrier. A path may pass through such a form, and the values still count from the given one.", "the_layer_alone_in_rev-vdW-DF2": {"copies_by_their_bonds": {"C to 1 Si": 6, "C to 1 Si and 1 Ti; H to 1 Ti": 1}}, "search": "The learned potential PET-MAD began 18 scans and 40 guesses with the bonds half made, tried tops in 96 further arrangements of the spectators, and refined the lowest. DFT tried 3 of its lowest paths, and a lower one may exist. Moves between sites, of the spectators too, are taken to be faster than the step.", "known_errors": ["Against 15 barriers of small molecules on Ru, Rh, Ir and NiAl, derived from measurements (three are those of functionals that match molecular beams, one of them RPBE), the mean absolute error was 0.41 eV (46% of the mean size) in rev-vdW-DF2, 0.50 (55%) in r²SCAN+rVV10, 0.35 (39%) in optB88-vdW and 0.16 (18%) in RPBE. On average rev-vdW-DF2 put the 7 from the gas 0.56 eV (77%) too low, the 5 splittings on the surface 0.29 eV (31%) too low and the 3 recombinations 0.28 eV (22%) too high. In rev-vdW-DF2, 29 differences between them of over 0.2 eV (0.87 on average) were 58% off, and 86% had the right sign. So rev-vdW-DF2 missed our pass mark (0.2 eV and 25%, with differences under 50% off and 85% right in sign). RPBE met it. Trends between faces are barely tested. No measured case had a halogen, a precursor or a large ligand, or was on Mo or a silicide.", "That check is of clean faces. Among spectators only two values were checked, water's binding among O on Ru and CO's barrier to burning among O on Rh (with 0.44 of a layer, against the measured 0.5), and the mean absolute error was 0.18 eV (20% of the mean size) in rev-vdW-DF2, 0.33 (37%) in r²SCAN+rVV10, 0.18 (21%) in optB88-vdW and 0.27 (30%) in RPBE. These are too few for a pass.", "A lower arrangement may exist. A fragment that is no step's reactant has seldom had such a start.", "Of 161 random states and tops on covered faces, a search twice as long from another seed found one lower by over 0.1 eV for 29 (18%), by 1.12 eV at most, and only a higher one for 25. It found one for 1 of the 2 that had none.", "In 14 random cases with no spin in the narrower cells, VASP's r²SCAN+rVV10 gave the saddles' heights over their two ends within 0.008 eV of this program's on average (1.0% of their mean size), and 0.04 eV at worst."], "outcome": "The top is a saddle that was converged on DFT's forces, with a negative curvature along its mode. DFT relaxations from its two sides gave the structures before and after it. Those could stop at 0.05 eV/Å, so either may be a shelf and no true minimum.", "top_above_the_reactants_eV": {"covered": {"rev-vdW-DF2": 2.09, "r²SCAN+rVV10": 2.19, "optB88-vdW": 2.11, "RPBE": 2.62, "range": "0.53 eV, 24% of their mean size (0.10 eV without RPBE)"}, "clean": {"rev-vdW-DF2": 0.07, "r²SCAN+rVV10": 0.06, "optB88-vdW": 0.0, "RPBE": -0.18}}, "top_above_the_free_molecule_eV": {"covered": {"rev-vdW-DF2": 1.63, "r²SCAN+rVV10": 1.73, "optB88-vdW": 1.48, "RPBE": 2.95, "range": "1.47 eV, 75% of their mean size (0.25 eV without RPBE)", "signs": "agree"}, "clean": {"rev-vdW-DF2": -0.74, "r²SCAN+rVV10": -0.76, "optB88-vdW": -0.71, "RPBE": 0.25}}, "top_above_the_products_eV": {"covered": {"rev-vdW-DF2": 1.61, "r²SCAN+rVV10": 1.62, "optB88-vdW": 1.18, "RPBE": 1.11, "range": "0.51 eV, 37% of their mean size (0.44 eV without RPBE)"}, "clean": {"rev-vdW-DF2": 0.42, "r²SCAN+rVV10": 0.4, "optB88-vdW": 0.43, "RPBE": 0.32}}, "reaction_energy_eV": {"covered": {"rev-vdW-DF2": 0.48, "r²SCAN+rVV10": 0.57, "optB88-vdW": 0.92, "RPBE": 1.5, "range": "1.02 eV, 118% of their mean size (0.44 eV without RPBE)", "signs": "agree"}, "clean": {"rev-vdW-DF2": -0.36, "r²SCAN+rVV10": -0.34, "optB88-vdW": -0.44, "RPBE": -0.49}}, "rise_of_the_top_from_the_clean_face_eV": {"rev-vdW-DF2": 2.37, "r²SCAN+rVV10": 2.49, "optB88-vdW": 2.19, "RPBE": 2.7, "range": "0.51 eV, 21% of their mean size (0.30 eV without RPBE)", "signs": "agree"}, "rates": {"about": "By transition-state theory, at kT/h over the highest in free energy of the top and the two sides, with no tunnelling, diffusion or count of equivalent paths. Where two fragments meet, a constant is per site, and is to be multiplied by both coverages. The adsorbate's atoms vibrate harmonically on a rigid slab, with imaginary modes and those under 50 cm⁻¹ raised to that, which understates the entropy of what is loosely bound. They leave out the layer's own vibrations and the entropy of its arrangements.", "°C": [200, 300, 400], "forward": {"rev-vdW-DF2_zero_point_change_to_the_top_eV": -0.07, "rev-vdW-DF2_prefactor_over_the_top_at_300_°C_per_s": "1.6e+11", "log10_rate_constant_per_s": {"rev-vdW-DF2": [-10.3, -6.5, -3.9], "r²SCAN+rVV10": [-11.3, -7.4, -4.6], "optB88-vdW": [-10.5, -6.7, -4.0], "RPBE": [-15.9, -11.2, -7.8], "range": [5.6, 4.7, 3.9], "range_without_RPBE": [1.0, 0.9, 0.7]}}, "backward": {"rev-vdW-DF2_zero_point_change_to_the_top_eV": -0.02, "rev-vdW-DF2_prefactor_over_the_top_at_300_°C_per_s": "2.2e+14", "log10_rate_constant_per_s": {"rev-vdW-DF2": [-2.7, 0.4, 2.6], "r²SCAN+rVV10": [-2.8, 0.3, 2.5], "optB88-vdW": [1.8, 4.1, 5.7], "RPBE": [2.6, 4.7, 6.3], "range": [5.4, 4.4, 3.8], "range_without_RPBE": [4.6, 3.8, 3.2]}}, "from_the_gas": {"about": "Of an ideal gas that is trapped at every collision, and then either leaves or takes this step, on 15 sites a nm². It assumes a free way to where the path begins, which may be a ready hole in the layer, so the real chance may be orders of magnitude lower.", "collisions_per_site_and_s_at_10_Pa": [8400.0, 7600.0, 7000.0], "log10_chance_per_collision_if_the_way_in_is_free": {"rev-vdW-DF2": [-22.7, -19.6, -17.4], "r²SCAN+rVV10": [-23.7, -20.4, -18.1], "optB88-vdW": [-21.1, -18.2, -16.2], "RPBE": [-36.8, -31.2, -27.3], "range": [15.7, 13.0, 11.1], "range_without_RPBE": [2.6, 2.2, 1.9]}}}, "in_rev-vdW-DF2": {"apart": {"Si3H8*": "it lies clear of the slab", "H*": "H to 1 Si and 1 Ti", "SiH3SiHSiH3*": "Si to 2 Si and 1 Ti; H to 1 Ti (×3); Si to 2 Si and 3 Ti; Si to 1 Ti"}, "along_the_path": {"before": {"eV_against_the_top_on_the_structures_mesh": -0.09, "parting_Si5–H7_Å": 1.57, "bonded": "Si to 1 Ti; H to 1 Ti"}, "top": {"eV_against_the_top_on_the_structures_mesh": 0.0, "parting_Si5–H7_Å": 1.93, "bonded": "Si to 1 Si and 1 Ti; H to 1 Si and 1 Ti"}, "after": {"eV_against_the_top_on_the_structures_mesh": -0.02, "parting_Si5–H7_Å": 2.29, "bonded": "Si to 1 Si and 1 Ti; H to 1 Si and 1 Ti"}}, "at_the_top": {"bonds_to_the_slab_Å": {"Si5–Ti(s)": [2.75], "Si5–Si(s)": [2.83], "H7–Si(s)": [1.84], "H7–Ti(s)": [1.87]}, "own_bonds_Å": {"Si1–H2": 1.5, "Si1–H3": 1.49, "Si1–H4": 1.5, "Si1–Si5": 2.36, "Si5–H6": 1.5, "Si5–Si8": 2.37, "Si8–H9": 1.49, "Si8–H10": 1.49, "Si8–H11": 1.49}, "bader_charge_e": -0.42, "bader_charges_e": {"Si1": 1.87, "Si5": 0.7, "Si8": 1.91}, "work_function_eV": {"the_layer_alone": 4.3, "with_it": 4.38}, "wavenumbers_cm-1": "107i 66 72 102 109 124 152 199 213 270 389 404 453 471 495 525 607 661 691 825 842 880 900 912 920 1290 2075 2105 2140 2151 2157 2159 2171", "to_the_nearest_spectators_Å": ["H2–H(l) 2.16", "H3–H(l) 2.48", "H6–C(l) 2.53"], "structure_Å": "Si1 0.00 0.00 2.86; H2 -0.18 -1.44 2.51; H3 -1.32 0.69 2.76; H4 0.45 0.07 4.29; Si5 1.61 1.07 1.50; H6 1.19 2.51 1.56; H7 2.33 -0.24 0.27; Si8 3.47 1.08 2.97; H9 4.77 0.83 2.27; H10 3.33 0.07 4.06; H11 3.51 2.43 3.61; Ti(s) 1.89 0.81 -1.22; Si(s) -0.44 0.33 -0.31; Si(s) 2.74 -1.53 -0.97; H(l) -0.74 -3.40 1.78; H(l) -3.33 1.75 1.76; C(l) -0.63 3.94 2.58"}}, "notes": ["Si3H8* is bound differently on the clean face (Si to 1 Si and 1 Ti; H to 1 Si and 1 Ti; H to 1 Ti), so the two faces' values are of unlike states.", "Some of the clean face's values are from a cell of another width.", "On the clean face, the Si–H distance is already 1.94 Å in the minimum before the saddle, which is past what counts as a bond.", "Where a top lies below the reactants or the products, the barrier is only the rise to the higher of those.", "In RPBE the reactant lies above the free molecule at this structure, so barriers and rates from that state mean little there."], "doubts": ["Some of these results are doubtful; see the notes after them."], "notes_on_the_results": {"doubts": ["On PET-MAD 17 of 56 starts of Si3H8* broke up, so it may split where it reaches the slab, as most of those starts put it in a ready hole in the layer. Its state is only the lowest that stayed whole.", "In rev-vdW-DF2 2 of 5 starts of Si3H8* on the clean face didn't stay as they were. The lowest of those became SiH3SiHSiH3* + H*, 0.03 eV above the given state, which may be short-lived.", "On PET-MAD 20 of 112 starts of Si3H8* on the clean face broke up, so it may split as it lands. Its state is only the lowest that stayed whole.", "The top, with the layer, moves an atom of the slab by about 0.79 Å, so it doesn't simply lie on the face as that was cut.", "In rev-vdW-DF2 the minimum just after the top is shallow, and lies about 1.59 eV above the products' own states. The way on from there wasn't followed, so the barrier may be too low."]}, "run_times": ["a search for a fragment's layers with the learned potential PET-MAD (216 atoms): 9,488 s on 16 vCPUs (AMD EPYC).", "anneals by molecular dynamics, and relaxations with a learned potential, and not DFT (166 atoms): 108 s on one shared H100.", "relaxations with a learned potential, and not DFT (166 atoms): 3 s on one shared H100.", "rev-vdW-DF2 relaxation of a slab in our DFT code, 5 runs (166 atoms): 396 to 731 s each on 16 vCPUs (AMD EPYC, Intel Xeon).", "rev-vdW-DF2 single point on a slab in our DFT code, with a search for lower electronic states, 4 runs (166 to 177 atoms): 188 to 326 s each on 16 vCPUs (AMD EPYC, Intel Xeon).", "a search for a fragment's poses with the learned potential PET-MAD (107 atoms): 1,375 s on 16 vCPUs (AMD EPYC).", "a search for a step's saddles with the learned potential PET-MAD, 2 runs (107 to 177 atoms): 2,755 to 3,161 s each on 16 vCPUs (AMD EPYC).", "a search for a fragment's poses among spectators with the learned potential PET-MAD (177 atoms): 2,120 s on 16 vCPUs (Intel Xeon).", "rev-vdW-DF2 search for a saddle and its ends in our DFT code, with the learned potential PET-MAD choosing the steps (177 atoms): 3,395 s on 16 vCPUs (Intel Xeon).", "r²SCAN+rVV10 single point on a slab in our DFT code, with a search for lower electronic states, 2 runs (166 to 177 atoms): 212 to 461 s each on 16 vCPUs (Intel Xeon).", "optB88-vdW single point on a slab in our DFT code, with a search for lower electronic states, 2 runs (166 to 177 atoms): 63 to 108 s each on 16 vCPUs (Intel Xeon).", "RPBE single point on a slab in our DFT code, with a search for lower electronic states, 2 runs (166 to 177 atoms): 51 to 63 s each on 16 vCPUs (AMD EPYC, Intel Xeon).", "rev-vdW-DF2 force constants of an adsorbate by finite differences in our DFT code, 2 runs (177 atoms): 900 to 1,106 s each on 16 vCPUs (Intel Xeon)."]}